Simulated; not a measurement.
{"reaction": "AsH2(NMe2) → AsH + HNMe2", "what": "Reductive elimination of H–NMe2 from (dimethylamino)arsine, in the gas", "ligands": {"NMe2": "dimethylamido"}, "about": "Each species is calculated as one uncharged molecule in vacuum, in its lowest form found, whatever its form in a real solid, liquid or vapour. Molecules are chosen to fill series, and some have never been made.", "series": ["Reductive elimination of H–NMe2 from MH2(NMe2), in the gas", "Reductive elimination of H–X from AsH2X, in the gas"], "method": {"program": "The DFT code, in Gaussian basis sets, with all electrons and scalar relativity (X2C).", "structures": "Shapes, conformers and spins were searched with the learned potential OrbMol-v2. The lowest few of each spin were then relaxed in PBE0-D3(BJ), which also gave the harmonic vibrations. That used x2c-TZVPPall on C and H, and the energies' basis on other atoms.", "energies": "Single points on those structures, each with a search for lower electronic states, in x2c-TZVPPall (quadruple zeta from K on) with added diffuse functions, and with no counterpoise correction. Open shells are unrestricted, and so is a singlet where that lowers it. Each species has the spin that is lowest in ωB97M-V, which is the main method. ωB97M(2) is a double hybrid.", "CCSD(T)": "On restricted Hartree–Fock orbitals, in x2c-TZVPPall, plus MP2's change on going to x2c-QZVPPall with added diffuse functions. Hf to Hg instead have cc-pwCVTZ-PP and cc-pwCVQZ-PP, with core potentials. The valence is correlated, with any shells just under it, and the rest is frozen. It isn't extrapolated to a complete basis.", "thermal_terms": "An ideal gas at 1 bar, of rigid rotors with PBE0-D3(BJ)'s unscaled harmonic vibrations. The entropy of modes under about 100 cm⁻¹ is damped by Grimme's formula. Only one conformer counts, so entropies and free energies of floppy molecules are rough. All the methods share these terms, and the spin–orbit shift.", "charges_and_bond_orders": "Intrinsic charges and spin populations come from the DFT code's own form of intrinsic atomic orbitals, and bond orders are Wiberg–Mayer indices in similar orbitals.", "spin_orbit_coupling": "Only degenerate radicals' first-order lowering is counted, from their PBE0 orbitals, or for a free atom from the DFT code's built-in PBE atom."}, "check_against_measurements": "This reaction counts as unchecked, as the check had too few cases like it. On 16 measured enthalpies of reductive elimination (of H2, CH4, SiH4 or a halogen, mostly from groups 13 and 14), ωB97M-V is off by a mean of 11 kJ/mol (3.7%), and passes the marks that were set beforehand.", "check_of_the_search": "Of 139 random reactions that were searched again, with 2.5 times the effort and other random starts, 0 of 263 species and 2 of 32 saddles came out over 4 kJ/mol lower. The largest fall in a barrier was 41 kJ/mol (13%). The reaction enthalpies moved by a mean of 0.1 kJ/mol (0.04%). That leaves out 1 whose repeat hadn't ended.", "products_less_reactants": {"enthalpy_at_298_K_kJ_per_mol": {"ωB97M-V": 123.0, "PBE0-D3(BJ)": 126.3, "r²SCAN-D4": 125.5, "ωB97M(2)": 132.8, "CCSD(T)": 123.9}, "agreement": "The 5 values agree on its sign. They span 10 kJ/mol, or 8% of ωB97M-V's.", "its_parts_kJ_per_mol": {"ωB97M-V electronic energy": 120.1, "spin–orbit shift": -0.7, "PBE0-D3(BJ) zero-point energy": -0.9, "heating to 298 K": 4.5}, "PBE0-D3(BJ)_entropy_at_298_K_J_per_mol_K": 147, "ωB97M-V_Gibbs_energy_at_1_bar_kJ_per_mol": {"298 K": 79, "500 K": 49, "700 K": 21}, "D3(BJ)_dispersion's_part_of_PBE0's_value_kJ_per_mol": 9.7}, "barrier": {"path": "One step, in the reactant's spin, in which a hydrogen moves from the centre to the ligand, which leaves. No other mechanism was searched, and one may be faster. No saddle in the product's spin was searched, nor the crossing to it, so the real rate may be higher or lower by powers of ten.", "search": "It's the lowest found in 16 tries with the learned potential OrbMol-v2, refined in PBE0-D3(BJ). It was followed downhill to both sides in PBE0-D3(BJ) too.", "check_against_measurements": "This reaction counts as unchecked, as the check had too few cases like it. A check on 9 measured activation energies (of β-hydride elimination from alkyls of B, Al and Ga, and of the decay of SiH4, Si2H6 and GeH4) missed its marks, as only 5 gave a saddle in PBE0. With ωB97M-V added for such saddles, 9 of the same cases give one, and ωB97M-V is off by a mean of 10 kJ/mol (6.3%), and most on Si2H6, whose saddle lies under its products. Its changes between like molecules are 83% off, and too few are clear for a verdict.", "notes": ["The saddle is a singlet, and leads to products of that spin or to their complex. Reaching the triplet product needs a change of spin, and a saddle in that spin may lie lower."], "from_the_separate_reactants_to_the_saddle_without_tunnelling": {"enthalpy_at_298_K_kJ_per_mol": {"ωB97M-V": 176.8, "PBE0-D3(BJ)": 167.2, "r²SCAN-D4": 161.2, "ωB97M(2)": 176.2, "CCSD(T)": 171.6}, "agreement": "The 5 values agree on its sign. They span 16 kJ/mol, or 9% of ωB97M-V's.", "its_parts_kJ_per_mol": {"ωB97M-V electronic energy": 182.9, "spin–orbit shift": 0.0, "PBE0-D3(BJ) zero-point energy": -5.7, "heating to 298 K": -0.4}, "PBE0-D3(BJ)_entropy_at_298_K_J_per_mol_K": -3, "ωB97M-V_Gibbs_energy_at_1_bar_kJ_per_mol": {"298 K": 178, "500 K": 178, "700 K": 179}, "D3(BJ)_dispersion's_part_of_PBE0's_value_kJ_per_mol": -0.2}, "saddle_in_PBE0-D3(BJ)": {"imaginary_wavenumber_cm⁻¹": 1497, "breaking": [{"bond": "As–H", "length_Å": 1.639, "order": 0.63}, {"bond": "As–N", "length_Å": 2.021, "order": 0.88}], "forming": [{"bond": "N–H", "length_Å": 1.402, "order": 0.31}], "moving_hydrogen's_intrinsic_charge_e": 0.19, "centre's_intrinsic_charge_e": -0.02, "atoms_Å": "As 0.000 0.000 0.000; H 0.584 1.055 0.929; H -1.404 0.161 0.831; C -2.465 0.543 -1.288; N -1.701 1.075 -0.191; C -1.528 2.502 -0.198; H -3.466 0.984 -1.296; H -1.983 0.734 -2.258; H -2.570 -0.539 -1.171; H -0.903 2.830 -1.043; H -2.504 2.994 -0.266; H -1.047 2.824 0.726"}}, "rates": {"method": "Transition-state theory for this one path, with no tunnelling or recrossing. It's capped where the step or its reverse would outrun the collisions of hard spheres 5 Å across. No saddle in the product's spin was searched, nor the crossing to it, so the real rate may be higher or lower by powers of ten. It's the forward rate alone, in the high-pressure limit, so a small molecule at a reactor's pressure can be far slower, and a surface far faster. The rates aren't checked against measurements, and an error of 10 kJ/mol changes one 8-fold at 300 °C. The methods share their entropies, whose error can be tenfold too, and isn't in the spread.", "200 °C": {"log10_of_the_rate_per_s": {"ωB97M-V": -6.7, "PBE0-D3(BJ)": -5.6, "r²SCAN-D4": -4.9, "ωB97M(2)": -6.6, "CCSD(T)": -6.1}, "spread_across_methods_in_powers_of_ten": 1.7, "in_ωB97M-V": {"set_by": "the saddle", "ΔH_kJ_per_mol": 176, "log10_of_the_prefactor_of_exp(−ΔH/RT)_per_s": 12.8}}, "300 °C": {"log10_of_the_rate_per_s": {"ωB97M-V": -3.2, "PBE0-D3(BJ)": -2.3, "r²SCAN-D4": -1.8, "ωB97M(2)": -3.1, "CCSD(T)": -2.7}, "spread_across_methods_in_powers_of_ten": 1.4, "in_ωB97M-V": {"set_by": "the saddle", "ΔH_kJ_per_mol": 176, "log10_of_the_prefactor_of_exp(−ΔH/RT)_per_s": 12.8}}, "400 °C": {"log10_of_the_rate_per_s": {"ωB97M-V": -0.7, "PBE0-D3(BJ)": 0.0, "r²SCAN-D4": 0.5, "ωB97M(2)": -0.7, "CCSD(T)": -0.3}, "spread_across_methods_in_powers_of_ten": 1.2, "in_ωB97M-V": {"set_by": "the saddle", "ΔH_kJ_per_mol": 175, "log10_of_the_prefactor_of_exp(−ΔH/RT)_per_s": 12.8}}}, "species": [{"species": "AsH2(NMe2)", "name": "(dimethylamino)arsine", "formula": "C2H8AsN", "spin": "singlet", "starts_relaxed": {"by the learned potential": 24, "by DFT, until clearly higher": 1}, "in_PBE0-D3(BJ)": {"bonds_to_the_centre": [{"ligand": "H", "count": 1, "distances_Å": {"As–H": 1.521}, "bond_order": 0.97, "relaxed_force_constant_N_per_m": 279, "ligand's_intrinsic_charge_e": -0.03}, {"ligand": "H", "count": 1, "distances_Å": {"As–H": 1.542}, "bond_order": 0.93, "relaxed_force_constant_N_per_m": 247, "ligand's_intrinsic_charge_e": -0.07}, {"ligand": "NMe2", "count": 1, "distances_Å": {"As–N": 1.851}, "bond_order": 0.93, "relaxed_force_constant_N_per_m": 291, "ligand's_intrinsic_charge_e": -0.26}], "angles_degrees": {"H–As–H": [91], "H–As–N": [95, 99]}, "centre's_charge_e": {"intrinsic": 0.36, "Bader": 1.05}, "dipole_moment_D": 0.8, "highest_filled_level_eV": -6.51, "orbital_gap_eV": 6.18, "zero_point_energy_kJ_per_mol": 256.9, "entropy_at_298_K_J_per_mol_K": 332, "strongest_harmonic_infrared_bands_[cm⁻¹,km/mol]": [[993, 76], [2066, 166], [2185, 111], [2955, 157], [3053, 80]], "atoms_Å": "As 0.000 0.000 0.000; H 1.110 0.921 0.482; H -0.940 0.505 1.113; C -1.650 0.568 -2.129; N -0.545 1.117 -1.372; C -0.754 2.504 -1.031; H -2.614 0.625 -1.599; H -1.758 1.120 -3.068; H -1.457 -0.477 -2.376; H -0.938 3.082 -1.943; H -1.614 2.655 -0.356; H 0.132 2.911 -0.544"}}, {"species": "AsH", "name": "arsenic monohydride", "formula": "HAs", "spin": "triplet", "⟨S²⟩_in_ωB97M-V": 2.004, "spins_tried": ["singlet", "triplet"], "starts_relaxed": {"by the learned potential": 18, "by DFT, until clearly higher": 2}, "in_PBE0-D3(BJ)": {"bonds_to_the_centre": [{"ligand": "H", "count": 1, "distances_Å": {"As–H": 1.528}, "bond_order": 1.0, "relaxed_force_constant_N_per_m": 274, "ligand's_intrinsic_charge_e": -0.01}], "centre's_charge_e": {"intrinsic": 0.01, "Bader": 0.28}, "centre's_intrinsic_spin_population": 2.05, "dipole_moment_D": 0.14, "highest_filled_level_eV": -6.99, "orbital_gap_eV": 4.14, "zero_point_energy_kJ_per_mol": 12.9, "entropy_at_298_K_J_per_mol_K": 208, "strongest_harmonic_infrared_bands_[cm⁻¹,km/mol]": [[2162, 119]], "atoms_Å": "As 0.000 0.000 0.000; H -1.428 -0.419 0.349"}}, {"species": "HNMe2", "name": "dimethylamine", "formula": "C2H7N", "smiles": "CNC", "spin": "singlet"}], "run_times": ["search over shapes, conformers and spins, with the learned potential OrbMol-v2, 3 runs (2 to 12 atoms): 13 to 55 s each on 4 vCPUs (AMD EPYC).", "PBE0-D3(BJ) relaxations and vibrations, in the DFT code, 3 runs (2 to 12 atoms): 11 to 100 s each on 4 vCPUs (AMD EPYC).", "single points in four functionals, with PBE0's charges and bond orders, in the DFT code, 4 runs (2 to 12 atoms): 10 to 92 s each on 4 vCPUs (AMD EPYC).", "CCSD(T) in a triple-zeta basis, and MP2 in a quadruple-zeta one, in the DFT code, 2 runs (12 atoms): 31 to 35 s each on 16 vCPUs (AMD EPYC).", "CCSD(T) in a triple-zeta basis, and MP2 in a quadruple-zeta one, in the DFT code (2 atoms): 4 s on 4 vCPUs (AMD EPYC).", "CCSD(T) in a triple-zeta basis, and MP2 in a quadruple-zeta one, in the DFT code (10 atoms): 11 s on 8 vCPUs (AMD EPYC).", "search for the saddle point, with the learned potential OrbMol-v2 (12 atoms): 105 s on 4 vCPUs (AMD EPYC).", "PBE0-D3(BJ) saddle search and vibrations, in the DFT code (12 atoms): 240 s on 4 vCPUs (AMD EPYC)."]}